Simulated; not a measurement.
{"formula": "TiSnSe2", "space_group": "P6_3/mmc", "property": "optical response and colour of a metal", "method": {"name": "r²SCAN", "program": "dft", "known_error": "In our tests on 21 metals, its reflectance near 633 nm missed the measured one by 4 percentage points in the median, but by 19 to 28 in copper, TiN and AuAl₂, and in an earlier test by 38 in VN."}, "notes": ["The spectrum is that of independent particles, without local fields or spin–orbit coupling. The free electrons' damping isn't calculated, but taken as 0.1 eV. The transitions between bands are smeared by 0.1 eV, and their lifetimes, which would smooth peaks and dips, are left out.", "A reflectance is a flat surface's at normal incidence, and the colour is that of its mirror reflection in daylight. They and ε are means over polarisations. The film is free-standing and has that mean ε, and the sunlight is AM1.5G. The sphere is far smaller than the wavelength, and a value for a range is a mean over photon energy. The dip is the lowest clear local minimum from 390 to 750 nm, and its place is only rough.", "These are the figures of the magnetic order that is given, and can change much with that order. The plasma energy and colour can be far off if the moments are false.", "The lowest plasmon is taken as the first energy at which ε₁ rises through zero with an ε₂ under 2, or under 5 if that zero is sharp. The strongest peak of energy loss can lie far higher.", "The remaining notes are on the crystal's structure and ground state.", "Without a U, r²SCAN can turn an insulating sulfide or selenide with moments into a metal, as r²SCAN did GaV₄S₈ in our tests, though most such metals had no gap in HSE06 either.", "r²SCAN can give a metal moments that are too large, or that the real one lacks, and can choose the wrong order."], "caution": "The crystal's structure or ground state is in some doubt; see the notes after the results.", "values": {"unscreened_plasma_energy_of_free_electrons_eV": 4.04, "least_unscreened_plasma_energy_over_polarisations_eV": 2.02, "polarisation_of_plasmon_and_onset": "across c", "lowest_plasmon_eV": 6.94, "interband_onset_eV": null, "reflectance_percent": {"450 nm": 34, "550 nm": 52, "633 nm": 50, "650 nm": 49}, "permittivity_at_633_nm": {"ε1": 1.8, "ε2": 15}, "dip_in_reflectance": {"wavelength_nm": 420, "reflectance_percent": 30}, "interband_ε2": {"0.5 eV": 14, "0.75 eV": 17, "1 eV": 12, "1.25 eV": 12, "1.5 eV": 14, "2 eV": 14, "3 eV": 8.0, "5 eV": 7.9}, "colour_CIELAB": {"L*": 76, "a*": -5, "b*": 16, "C*": 17}, "sunlight_absorbed_by_an_opaque_piece_percent": 50, "daylight_through_a_10_nm_film_percent": 37, "width_of_hyperbolic_range_eV": 0.07, "absorption_of_a_small_sphere_in_water_um2_per_um3": {"400 to 700 nm": 21, "700 to 1350 nm": 7.0}, "mean_interband_ε2_from_800_to_2500_nm": 14}, "structure": {"cell": {"a": 3.501, "c": 18.027}, "sites": [["Ti", "2c", "1/3", "2/3", 0.25], ["Sn", "2a", 0, 0, 0], ["Se", "4e", 0, 0, 0.1623]], "relaxed_in": "r²SCAN", "starting_structure": "a calculated one from the Alexandria database"}, "ground_state": {"method": "r²SCAN", "program": "dft", "energy_above_hull_meV_per_atom": 85, "magnetic_order": "ferromagnetic", "kind_of_order_is_decided_in_this_method": false}, "notes_on_the_results": {"notes": ["The free electrons' plasma energy is 4.04 eV (4.7 across c and 2.0 along c). The plasmon is given for light polarised across c, where the crystal conducts best. That polarisation's ε₁ first rises through zero at 1.55 eV, but with an ε₂ of 14 that is too damped to count as a plasmon. The lowest zero that is sharp, or has little loss, is the plasmon at 6.94 eV. By axis, the lowest plasmons are: 6.94 eV (a zero at 1.55 eV is too damped) across c and none under 8 eV (a zero at 0.41 eV is too damped) along c.", "Up to 8 eV, the mean ε₂ of the transitions between bands has local peaks of 16 at 1.8 eV and 13 at 3.8 eV. For light polarised across c, the ε₂ of the transitions between bands is already over 1 at 0.3 eV, the lowest energy that is looked at, so no onset is given. A clear window, in which it stays under 1 just above the plasmon, is looked for only where the plasmon lies under 5 eV.", "At 633 nm, by axis, ε is −3.2 + 17i across c and 12 + 12i along c. Depending on the polarisation, it reflects 55% across c and 40% along c, a contrast of 15 points.", "Between 0.5 and 5 eV, a small sphere of it in water absorbs with its most prominent peak at 2.63 eV, where its cross-section for each volume is 32 μm² per μm³ and ε is −1.1 + 5.6i for the polarisation that absorbs most. By 5 eV that cross-section has risen further, to 72. The sphere's plasmon needs ε₁ near −3.5 and a small ε₂.", "From 0.61 eV to 0.68 eV the crystal is hyperbolic: ε₁ is negative for one polarisation and positive for another, and in both larger in size than ε₂. The loss matters least at 0.65 eV, where ε is −32 + 26i across c and 10 + 8.5i along c. Its lower end is set by the positive ε₁, and just beyond it ε is 9.2 + 9.2i along c. Its upper end is set by the negative ε₁, and just beyond it ε is −26 + 26i across c.", "The remaining notes are on the crystal's structure and ground state.", "The magnetic order is undecided, since the lowest states are too close to rank with confidence."]}, "run_times": {"this_property": ["r²SCAN single point with independent-particle optics (8 atoms, 784 k-points, 124 bands, k·p interpolation between the k-points, spin-polarised): 62 s on 16 vCPUs (Intel Xeon)."]}}